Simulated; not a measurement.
{"formula": "Fr2Ag2SeS", "space_group": "P2_1/m", "property": "electric field gradients and quadrupole couplings", "method": {"name": "r²SCAN+rVV10", "program": "dft", "known_error": "In our tests on 74 crystals, 83 quadrupole couplings of various elements lay typically 10% from the measured ones, and within 25% four times in five, though small ones can be far off."}, "notes": ["The gradients are for atoms at rest. Vzz is the tensor's principal value of largest size. A coupling is the size of eQVzz/h, for the isotope's tabulated quadrupole moment Q (Stone, IAEA, INDC(NDS)-0833, 2021). A site's number counts its element's sites in the structure's order.", "We haven't compared a gradient at Fr1 and Fr2 with measurement, so the known error doesn't cover it.", "The values leave out spin–orbit coupling.", "The remaining notes are on the crystal's structure and ground state.", "Nearly all the compounds of Fr from which the hull is built are copies of like elements' compounds, so a missing competing phase is likelier than usual.", "r²SCAN+rVV10 puts Cu's and Ag's filled d levels too high, so such a compound's gap is typically 0.6 to 1.1 eV too narrow, and can close."], "caution": "The crystal's structure or ground state is in some doubt; see the notes after the results.", "values": {"sites": {"Fr1": {"Vzz_1e21_V_per_m2": -14.3, "asymmetry": 0.47}, "Fr2": {"Vzz_1e21_V_per_m2": -11.3, "asymmetry": 0.45}, "Ag1": {"Vzz_1e21_V_per_m2": -22.7, "asymmetry": 0.06}, "Ag2": {"Vzz_1e21_V_per_m2": -20.4, "asymmetry": 0.1}, "Se": {"Vzz_1e21_V_per_m2": -16.6, "asymmetry": 0.68}, "S": {"Vzz_1e21_V_per_m2": -7.96, "asymmetry": 0.46, "Vzz_axis": "at 88° to its shortest bond (to Ag)", "isotope": "33S", "quadrupole_coupling_size_MHz": 13.4, "highest_NQR_line_MHz": 6.91}}}, "structure": {"cell": {"a": 7.262, "b": 5.966, "c": 11.311, "beta": 90.68}, "sites": [["Fr", "2e", 0.0582, 0.25, 0.6885], ["Fr", "2e", 0.4345, 0.25, 0.173], ["Ag", "2a", 0, 0, 0], ["Ag", "2d", 0.5, 0, 0.5], ["Se", "2e", 0.7506, 0.25, 0.436], ["S", "2e", 0.7618, 0.25, 0.9459]], "relaxed_in": "r²SCAN+rVV10", "starting_structure": "a guess, made by putting other elements into another crystal's structure, with its cell estimated from like compounds, by learned potentials and a fit to DFT's volumes"}, "ground_state": {"method": "r²SCAN+rVV10", "program": "dft", "energy_above_hull_meV_per_atom": 26, "magnetic_order": "none"}, "notes_on_the_results": {"notes": ["By Löwdin's projections, S's p orbital along the axis of Vzz holds 1.85 electrons, and the two across it 1.63 each on average. These counts move charge from anions to cations, so they compare only between sites with like neighbours, and to about 0.03 electron. In our tests such counts followed large changes of a gradient, but not always those of about 10%.", "The remaining notes are on the crystal's structure and ground state.", "The crystal's relaxation moved far from the starting structure."]}, "run_times": {"this_property": ["r²SCAN+rVV10 single point with electric field gradients (12 atoms, 80 k-points): 28 s on 16 vCPUs (Intel Xeon).", "r²SCAN+rVV10 single point (12 atoms, 80 k-points): 29 s on 16 vCPUs (Intel Xeon).", "Together these used 15 vCPU-minutes."]}}